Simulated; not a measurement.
{"formula": "Cu2HgGeTeS3", "space_group": "Cm", "property": "band gap under pressure", "method": {"name": "r²SCAN, from cells of slightly less and more volume with the shape and atoms relaxed, at 0 K", "program": "dft", "known_error": "In our tests of r²SCAN on nine mostly stiff crystals without moments, the gap's dE/d ln V was on average 1.0 eV from the measured one and its dE/dP 7 meV per GPa, though a soft crystal's error per GPa can be many times that."}, "notes": ["The slopes leave out spin–orbit coupling, which can change them.", "The remaining notes are on the crystal's structure and ground state.", "r²SCAN puts Cu's and Ag's filled d levels too high, so such a compound's gap is typically 0.6 to 1.1 eV too narrow, and can close."], "values": {"gap_slope_with_pressure_meV_per_GPa": 33.4, "gap_slope_with_log_volume_eV": -2.24, "least_direct_gap_slope_with_log_volume_eV": -2.24, "hydrostatic_bulk_modulus_GPa": 67.1}, "structure": {"cell": {"a": 8.054, "b": 8.013, "c": 6.686, "beta": 125.65}, "sites": [["Cu", "4b", 0, 0.223, 0], ["Hg", "2a", 0.4894, 0, 0.4715], ["Ge", "2a", 0.9614, 0, 0.4617], ["Te", "2a", 0.3535, 0, 0.764], ["S", "2a", 0.8818, 0, 0.7364], ["S", "4b", 0.3461, 0.2755, 0.2049]], "relaxed_in": "r²SCAN", "starting_structure": "a calculated one from the Open Quantum Materials Database"}, "ground_state": {"method": "r²SCAN", "program": "dft", "energy_above_hull_meV_per_atom": 73, "band_gap_eV": 0.2, "band_gap_with_spin_orbit_eV": 0.17, "magnetic_order": "none"}, "notes_on_the_results": {"notes": ["With 1% less and more volume (steps of 0.01 in ln V), and the shape and atoms relaxed, the pressure changes by +0.69 and −0.65 GPa, which is a bulk modulus of 67.1 GPa. Each 1% of volume changes a by 0.31%, b by 0.36% and c by 0.32%, and the angles too.", "The r²SCAN gap changes by +23 meV when squeezed and by −21 meV when stretched, so dE/d ln V is −2.24 eV and dE/dP is 33.4 meV per GPa.", "The gap stays direct, so the least direct gap has nearly the same slope."]}, "run_times": {"this_property": ["r²SCAN relaxation in a fixed cell, 7 runs (8 atoms, 245 k-points): from 13 s (1 step) to 32 s (6 steps) on 16 vCPUs (AMD EPYC), summing to 2.8 min.", "r²SCAN single point with band energies, 3 runs (8 atoms, 128 k-points, bands at 186 k-points): 14 to 18 s each on 16 vCPUs (AMD EPYC), summing to 49 s.", "Together these used 58 vCPU-minutes."]}}